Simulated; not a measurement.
{"formula": "Na2CrH2F8", "space_group": "C2/m", "property": "band gap", "method": {"name": "HSE06, without phonons or spin–orbit coupling", "program": "dft", "known_error": "In our tests on 44 magnetic insulators of 3d metals, HSE06 missed the measured gap, mostly an edge of absorption, by 0.7 eV on average, and was usually too wide."}, "notes": ["Excitations within a partly filled d shell can absorb light far below this gap.", "Coordinates of k are in the reciprocal axes of the conventional cell.", "The remaining notes are on the crystal's structure and ground state.", "r²SCAN+U can choose the wrong magnetic order, or give one to a crystal that really has none."], "caution": "The crystal's structure or ground state is in some doubt; see the notes after the results.", "structure": {"cell": {"a": 7.347, "b": 7.891, "c": 5.361, "beta": 115.1}, "sites": [["Na", "4g", 0, 0.2622, 0], ["Cr", "2c", 0, 0, 0.5], ["H", "4i", 0.3446, 0, 0.2768], ["F", "4i", 0.142, 0, 0.2784], ["F", "4i", 0.4577, 0, 0.2298], ["F", "8j", 0.1606, 0.1618, 0.7236]], "relaxed_in": "r²SCAN+U (U = 1 eV on Cr)", "starting_structure": "a calculated one from the Materials Project"}, "values": {"band_gap_eV": 3.4, "gap_type": "direct", "valence_top_at": "zone-boundary point k = (0, 1, 0)", "conduction_bottom_at": "zone-boundary point k = (0, 1, 0)", "least_direct_gap_eV": 3.4, "sizes_of_the_largest_moments_within_atomic_spheres_μB": {"Cr": 1.64}}, "ground_state": {"method": "r²SCAN+U", "program": "dft", "energy_above_hull_meV_per_atom": 0, "band_gap_eV": 1.39, "magnetic_order": "ferromagnetic", "kind_of_order_is_decided_in_this_method": false}, "notes_on_the_results": {"notes": ["Both edges belong to the majority spin.", "The remaining notes are on the crystal's structure and ground state.", "The magnetic order is undecided, since the lowest states are too close to rank with confidence.", "The gap depends on the order: in r²SCAN+U and on the same k-points, another state, with opposed spins and no net moment, has a gap that is 0.07 eV wider."]}, "run_times": {"this_property": ["HSE06 single point with band energies (13 atoms, 48 k-points, bands at 4 k-points, spin-polarised): 25 s on 16 vCPUs (AMD EPYC)."]}}